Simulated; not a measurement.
{"formula": "VCoIrZn", "space_group": "F-43m", "property": "Bader charges", "method": {"name": "r²SCAN, with Bader's analysis of the density", "program": "our DFT code", "known_error": "In our tests on over 100 crystals, our DFT code's and VASP's mean charges of an element differed by 0.01 e in the median, and by about 0.3 e at most, in perchlorates, where our DFT code's match a calculation with all the electrons."}, "notes": ["A Bader charge is not an oxidation state: in a salt it's usually smaller, and in an alloy it also counts how the atoms share the space.", "Our own script averages the atoms' charges, and gives any maximum of the density on a bond between two like atoms of a non-metal or metalloid to those atoms.", "Electrons between the atoms, as in an electride, count as an atom's unless the density has a maximum there.", "The values leave out spin–orbit coupling.", "The remaining notes are on the crystal's structure and ground state.", "r²SCAN can give a metal moments that are too large, or that the real one lacks, and can choose the wrong order."], "caution": "The crystal's structure or ground state is in some doubt; see the notes after the results.", "values": {"mean_charges_e": {"V": 1.23, "Co": -0.07, "Ir": -1.47, "Zn": 0.31}, "mean_basin_volumes_Å3": {"V": 9.2, "Co": 11.9, "Ir": 19.7, "Zn": 10.5}}, "structure": {"cell": {"a": 5.898}, "sites": [["V", "4a", 0, 0, 0], ["Co", "4c", 0.25, 0.25, 0.25], ["Ir", "4d", 0.75, 0.75, 0.75], ["Zn", "4b", 0.5, 0.5, 0.5]], "relaxed_in": "r²SCAN", "starting_structure": "a calculated one from the Alexandria database"}, "ground_state": {"method": "r²SCAN", "program": "our DFT code", "energy_above_hull_meV_per_atom": 0, "magnetic_order": "antiferromagnetic"}, "notes_on_the_results": {"notes": ["The remaining notes are on the crystal's structure and ground state.", "In its magnetic order, a distortion strains the crystal by up to 0.4%, which is averaged out in the structure that is given."]}, "run_times": {"this_property": ["Our DFT code, r²SCAN single point with Bader charges (8 atoms, 864 k-points, spin-polarised): 2.1 min on 4 vCPUs (AMD EPYC)."]}}